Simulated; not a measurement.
{"property": "XPS core-level shifts at a defect", "host": "hexagonal La₂O₃", "formula": "La2O3", "space_group": "P-3m1", "defect": "Ge on a site of La", "symbol": "Ge_La(-1)", "charge": -1, "series": ["Core-level shifts of Ge in hexagonal La₂O₃", "Core-level shifts of the host's atoms around a guest on a site of La in hexagonal La₂O₃"], "method": "Every value is calculated by DFT, and not measured, in the plane-wave PAW program VASP 6.6.1. The cell has 120 sites, on a lattice from r²SCAN in our DFT code, with one mean-value k-point, a cutoff of 410 eV, a finer grid for the density than usual and the PAW files Ge_d_GW, La and O. The start is the lowest state of this charge in an earlier search of many sites, shapes and spins, in r²SCAN and HSE06. Its relaxation is in the meta-GGA r²SCAN, as a closed shell. That state's bonds, charges and core levels are used to choose at most three atoms, within 5.5 Å of the defect. On that structure, r²SCAN, the screened hybrid HSE06 and the GGA PBEsol give each one's binding energy as the difference of two total energies (ΔSCF), without and with a whole core hole. Its electron leaves the cell, the valence electrons relax, and the atoms and the other core electrons are held. The hole has no spin, and there is no spin–orbit coupling. Such an energy holds a constant of the PAW file, so only its shift is given, from a reference in the same supercell. Our own code aligns each cell with the perfect one by its far atoms' core levels, and takes out the potential of a charged defect's images, as Kumagai and Oba's point charges (Phys. Rev. B 89, 195205) in the crystal's calculated static permittivity. Bader charges are from critic2, with the smooth valence density summed in the whole density's basins, so they can differ from all-electron ones. The warm-ups start from neutral atoms' density, which in a charged cell draws a harmless warning from VASP's mixer (BRMIX).", "definitions": "A positive shift is to a higher binding energy. It's that between two peaks of one sample, with one Fermi level, in the limit of few defects. A defect that moves the Fermi level also moves all the peaks together, which isn't counted. A charged defect's own potential is counted, with no screening by free carriers or by a nearby defect of the other sign. The initial-state part is from the Kohn–Sham core level in the ground state, and the screening part is the rest, which is negative where the electrons screen the hole better than at the reference. The final state is the one that an SCF with a closed shell reached, and there are no satellites, widths or intensities. Few atoms lie beside a dilute defect, so a shift doesn't show that its peak could be seen. A small v is a vacancy.", "lab_check": "This method missed its lab check, whose mark was a mean miss of 25%. On 36 shifts of a host's atom with one or two known bonds changed, r²SCAN's mean miss was 0.63 eV, or 56% of the measured shifts' mean size (59% in HSE06 and 52% in PBEsol). Of the 34 that were measured at 0.3 eV or more, it gave 33 the right sign and 1 almost no shift, but it gave the smaller shift of Si–H in silicon the wrong sign. All are lines of O, C, Si, Ge or As, so no metal's line was checked, and none was measured at a lone defect in a bulk crystal. They are of the same bond at a surface, at an interface or in a film, where its strain, screening and charge differ. Our shift was too large in 13 of the 14 where our defect was charged (mostly O–H), and too small in 15 of the 22 where it was neutral. On 6 shifts between two forms of a guest, mostly in heavily doped or implanted samples, r²SCAN's mean miss was 2.55 eV (89%), with every sign right. Most of that miss is from two shifts in SiO₂ between forms of opposite charge, which it made about 2.5 times too large.", "known_error": "In our tests in r²SCAN, a cell about twice as large moved 35 shifts at 16 charged defects by a mean 0.02 eV (1.5% of their mean size) and at most 0.08, and 12 shifts at 6 neutral ones by a mean 0.04 eV (6%) and at most 0.15, at a deep defect in silicon. A cutoff of 600 eV with harder PAW files for the light elements moved 20 shifts by a mean 0.01 eV (0.7%). Like atoms' core levels in the perfect cells differ by up to 0.04 eV, and mostly by under 0.01, so a shift of under 0.1 eV means little. Searching 61 defects again, with three times the random moves, found a lower state at 7 of their 183 stable charges (4%).", "lines": [{"line": "Ge 2p", "atom": "Ge1", "which": "the defect's own Ge", "neighbours_in_r²SCAN": "3 O at 1.91 to 2.08 Å", "Bader_charge_in_r²SCAN_e": 1.23, "against": "the line of Ge_La(+1) in the same crystal", "shift_eV": {"r²SCAN": -1.34, "HSE06": -1.34, "PBEsol": -1.23}, "agreement_between_methods": "The three methods agree on the sign. They span 0.11 eV, or 8% of their mean size.", "parts_in_r²SCAN_eV": {"initial_state": -1.1, "screening": -0.24}, "alignment_and_images_included_in_r²SCAN_eV": -0.19, "reference_sites_in_r²SCAN": [{"neighbours": "4 O at 1.77 to 1.82 Å", "Bader_charge_e": 2.36}]}, {"line": "O 1s", "atom": "O2", "which": "the O whose bonds the defect changes most, or one of several such, which is on or near a site of its own, 1.9 Å from the nearest part of the defect", "neighbours_in_r²SCAN": "1 Ge at 1.91 Å and 3 La at 2.48 to 2.62 Å", "Bader_charge_in_r²SCAN_e": -1.37, "against": "the line of O on the same kind of site in the perfect crystal", "shift_eV": {"r²SCAN": 0.36, "HSE06": 0.36, "PBEsol": 0.29}, "shift_from_the_mean_line_of_all_its_sites_eV": {"r²SCAN": 0.49, "HSE06": 0.49, "PBEsol": 0.42}, "agreement_between_methods": "The three methods agree on the sign. They span 0.07 eV, or 21% of their mean size.", "parts_in_r²SCAN_eV": {"initial_state": 0.43, "screening": -0.07}, "alignment_and_images_included_in_r²SCAN_eV": -0.22, "reference_sites_in_r²SCAN": [{"share": 0.33, "neighbours": "6 La at 2.73 Å", "Bader_charge_e": -1.44, "shift_from_the_mean_eV": -0.27}, {"is_this_atom's": true, "share": 0.67, "neighbours": "4 La at 2.37 to 2.45 Å", "Bader_charge_e": -1.37, "shift_from_the_mean_eV": 0.13}]}, {"line": "O 1s", "atom": "O5", "which": "of the O at and around the defect, the one with the largest initial-state shift, which is on or near a site of its own, 3.2 Å from the nearest part of the defect", "neighbours_in_r²SCAN": "3 La at 2.30 to 2.34 Å", "Bader_charge_in_r²SCAN_e": -1.34, "against": "the line of O on the same kind of site in the perfect crystal", "shift_eV": {"r²SCAN": -0.56, "HSE06": -0.6, "PBEsol": -0.55}, "shift_from_the_mean_line_of_all_its_sites_eV": {"r²SCAN": -0.43, "HSE06": -0.47, "PBEsol": -0.42}, "agreement_between_methods": "The three methods agree on the sign. They span 0.05 eV, or 9% of their mean size.", "parts_in_r²SCAN_eV": {"initial_state": -0.45, "screening": -0.11}, "alignment_and_images_included_in_r²SCAN_eV": -0.22, "reference_sites_in_r²SCAN": [{"share": 0.33, "neighbours": "6 La at 2.73 Å", "Bader_charge_e": -1.44, "shift_from_the_mean_eV": -0.27}, {"is_this_atom's": true, "share": 0.67, "neighbours": "4 La at 2.37 to 2.45 Å", "Bader_charge_e": -1.37, "shift_from_the_mean_eV": 0.13}]}], "structure_in_r²SCAN": {"shape": "One Ge lies 0.70 Å from a 7-fold site of La, with 3 O at 1.91 to 2.08 Å. Of the host's other atoms, these have drawn together: O–La from 3.68 to 2.64 Å.", "largest_force_eV_per_Å": 0.02, "triplet_above_the_closed_shell_at_this_structure_and_k_point_eV": 3.39, "nearest_and_most_shifted_atoms": {"columns": "atom, x, y and z (Å from the defect's middle), Bader charge (e), and initial-state shift (eV; Ge 2p, La 3d and O 1s) from its own site in the perfect crystal, or for one of the defect's own atoms from its reference", "rows": ["Ge1 0.000 0.000 0.000 +1.23 -1.10", "O2 1.550 -0.485 1.009 -1.37 +0.43", "O3 -1.551 -0.485 1.009 -1.37 +0.43", "O4 -0.001 -1.791 -1.060 -1.41 +0.42", "O5 0.000 3.007 1.067 -1.34 -0.45", "O6 2.307 1.883 -1.293 -1.41 -0.35", "O7 -2.308 1.884 -1.292 -1.41 -0.34", "La8 2.009 -0.471 -2.705 +2.08 -0.02", "La9 -2.009 -0.471 -2.704 +2.08 -0.02", "O10 0.000 0.576 -3.358 -1.37 -0.10", "La11 1.943 -2.844 0.335 +2.09 -0.09", "La12 -1.944 -2.844 0.336 +2.09 -0.09", "O13 0.000 0.642 3.718 -1.36 -0.40", "La14 0.000 2.823 -2.603 +2.10 +0.22", "La15 3.812 0.640 0.307 +2.10 +0.08", "La16 -3.813 0.641 0.308 +2.10 +0.09"]}, "references": {"Ge_La(+1)": "One Ge lies 0.79 Å from a 7-fold site of La, with 4 O at 1.77 to 1.82 Å."}, "primitive_cell_Å": ["3.9352 0.0000 0.0000", "-1.9676 3.4080 0.0000", "0.0000 0.0000 6.1270"], "supercell_matrix": [[2, 4, 0], [2, -2, 0], [-1, -2, -2]], "nearest_image_Å": 13.6}, "run_times": ["r²SCAN relaxation in VASP, with core levels and a triplet's single point, 2 runs (120 atoms): 2,466 to 3,309 s each on 16 vCPUs (AMD EPYC).", "r²SCAN relaxation of the perfect cell in VASP, with core levels (120 atoms): 924 s on 16 vCPUs (AMD EPYC).", "r²SCAN single point in VASP, for Bader charges, with no result: 3,294 s on 16 vCPUs (AMD EPYC).", "r²SCAN single point in VASP, and its Bader charges in critic2 (120 atoms): 334 s on 32 vCPUs (AMD EPYC).", "r²SCAN single point in VASP, and its Bader charges in critic2, 2 runs (120 atoms): 813 to 1,264 s each on 16 vCPUs (AMD EPYC).", "r²SCAN single points without a core hole and with each, in VASP, from a semilocal warm-up (120 atoms): 2,997 s on 32 vCPUs (Intel Xeon).", "r²SCAN single points without a core hole and with each, in VASP, from a semilocal warm-up, 2 runs (120 atoms): 2,161 to 2,287 s each on 16 vCPUs (AMD EPYC).", "HSE06 single point without a core hole, in VASP, from a semilocal warm-up, 3 runs (120 atoms): 1,653 to 1,922 s each on 16 vCPUs (AMD EPYC).", "HSE06 single point with a core hole, in VASP, from a semilocal warm-up, 6 runs (120 atoms): 1,311 to 1,951 s each on 16 vCPUs (AMD EPYC).", "PBEsol single points without a core hole and with each, in VASP, from a semilocal warm-up (120 atoms): 658 s on 32 vCPUs (Intel Xeon).", "PBEsol single point without a core hole, in VASP, from a semilocal warm-up (120 atoms): 240 s on 16 vCPUs (AMD EPYC).", "PBEsol single points without a core hole and with each, in VASP, from a semilocal warm-up, 2 runs (120 atoms): 292 to 1,022 s each on 16 vCPUs (AMD EPYC)."]}